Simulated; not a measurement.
{"formula": "FrLi2I3", "space_group": "P-4m2", "property": "band gap", "method": {"name": "HSE06, without phonons or spin–orbit coupling, but for the values that name the coupling", "program": "dft"}, "notes": ["The change that spin–orbit coupling makes to the gap is from HSE06 made self-consistent with it.", "The remaining notes are on the crystal's structure and ground state.", "Nearly all the compounds of Fr from which the hull is built are copies of like elements' compounds, so a missing competing phase is likelier than usual."], "structure": {"cell": {"a": 4.573, "c": 10.793}, "sites": [["Fr", "1a", 0, 0, 0], ["Li", "2g", 0, 0.5, 0.3586], ["I", "1d", 0, 0, 0.5], ["I", "2f", 0.5, 0.5, 0.2106]], "relaxed_in": "r²SCAN+rVV10", "starting_structure": "a guess, made by putting other elements into another crystal's structure, with its cell estimated from like compounds, by learned potentials and a fit to DFT's volumes"}, "values": {"band_gap_eV": 4.89, "gap_type": "direct", "valence_top_at": "Γ", "conduction_bottom_at": "Γ", "least_direct_gap_eV": 4.89, "band_gap_with_spin_orbit_eV": 4.55, "least_direct_gap_with_spin_orbit_eV": 4.55}, "ground_state": {"method": "r²SCAN+rVV10", "program": "dft", "energy_above_hull_meV_per_atom": 9, "band_gap_eV": 4.48, "band_gap_with_spin_orbit_eV": 4.18, "magnetic_order": "none"}, "notes_on_the_results": {"notes": ["The remaining notes are on the crystal's structure and ground state.", "The crystal lies 9 meV per atom above another structure of this formula, one built by analogy with a form of CsLi₂I₃, in space group Cmcm."], "on_the_method": {"known_error": "In our tests on ten ionic halides to which it gave 4 to 6 eV, HSE06 was 1.1 to 2.6 eV narrower than the measured band gap."}}, "run_times": {"this_property": ["HSE06 single point with band energies, 2 runs (6 atoms, bands at 1 k-point): 7 s (16 k-points) and 13 s (32 k-points) on 16 vCPUs (Intel Xeon).", "HSE06+SOC single point with band energies (6 atoms, 16 k-points, bands at 1 k-point): 88 s on 32 vCPUs (Intel Xeon).", "Together these used 52 vCPU-minutes."]}}